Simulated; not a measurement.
{"formula": "Zr2ON2", "space_group": "P1", "property": "refractive index and optical absorption", "method": {"name": "r²SCAN by independent particles, moved to HSE06's gap, without excitons, local fields, phonons or spin–orbit coupling", "program": "dft", "known_error": "In our tests on 54 crystals with direct gaps over 1.2 eV, it missed the refractive index measured below the gap by 3% on average, while Abbe numbers were about a quarter too high, and absorption near the edge was often only half the measured."}, "notes": ["The onsets share the error of HSE06's gap. In our tests on 150 semiconductors to which it gave 1 to 4 eV, HSE06 missed the measured gap by 0.3 eV on average, and was up to about 1 eV too narrow in ionic ones.", "The remaining notes are on the crystal's structure and ground state.", "The gap in r²SCAN is typically 20 to 30% too narrow, by our tests."], "caution": "The crystal's structure or ground state is in some doubt; see the notes after the results.", "values": {"refractive_index_at_long_wavelengths": 2.58, "electronic_permittivity": 6.63, "refractive_index_at_589_nm": 2.71, "refractive_index_at_589_nm_by_polarisation": {"at 38° from a": 2.69, "at 41° from c": 2.7, "at 26° from b": 2.73}, "birefringence_at_long_wavelengths": 0.033, "birefringence_at_589_nm": 0.04, "abbe_number": 15, "onset_of_direct_absorption_at_1_per_μm_eV": 3.41, "onset_above_band_gap_eV": 0.65, "onset_of_direct_absorption_at_10_per_μm_eV": 3.82, "direct_absorption_at_589_nm_per_μm": 0, "efficiency_of_an_ideal_solar_cell_0.5_μm_thick_by_direct_absorption_percent": 2.6}, "structure": {"cell": {"a": 8.772, "b": 8.79, "c": 8.79, "alpha": 109.54, "beta": 109.58, "gamma": 109.24}, "sites": [["Zr", "1a", 0, 0, 0], ["Zr", "1a", 0.0068, 0.5084, 0.5048], ["Zr", "1a", 0.0382, 0.2218, 0.7487], ["Zr", "1a", 0.2224, 0.6781, 0.959], ["Zr", "1a", 0.2477, 0.9625, 0.7192], ["Zr", "1a", 0.256, 0.4627, 0.2156], ["Zr", "1a", 0.2833, 0.2532, 0.4573], ["Zr", "1a", 0.4656, 0.7121, 0.6812], ["Zr", "1a", 0.5044, 0.4338, 0.9285], ["Zr", "1a", 0.5115, 0.9443, 0.4224], ["Zr", "1a", 0.5323, 0.2202, 0.2489], ["Zr", "1a", 0.7083, 0.185, 0.9609], ["Zr", "1a", 0.7449, 0.46, 0.706], ["Zr", "1a", 0.7537, 0.9701, 0.2119], ["Zr", "1a", 0.799, 0.7573, 0.4739], ["Zr", "1a", 0.9705, 0.7193, 0.1848], ["O", "1a", 0.2194, 0.7083, 0.2242], ["O", "1a", 0.2398, 0.1971, 0.6708], ["O", "1a", 0.4912, 0.9791, 0.6772], ["O", "1a", 0.5199, 0.6975, 0.4498], ["O", "1a", 0.7074, 0.6977, 0.1775], ["O", "1a", 0.7987, 0.2406, 0.2464], ["O", "1a", 0.9835, 0.2445, 0.9767], ["O", "1a", 0.9979, 0.7444, 0.9459], ["N", "1a", 0.0168, 0.9573, 0.7511], ["N", "1a", 0.0247, 0.9988, 0.2609], ["N", "1a", 0.0262, 0.7348, 0.4419], ["N", "1a", 0.2036, 0.4568, 0.4345], ["N", "1a", 0.267, 0.743, 0.7593], ["N", "1a", 0.285, 0.2324, 0.202], ["N", "1a", 0.3017, 0.4817, 0.9908], ["N", "1a", 0.4823, 0.2053, 0.9818], ["N", "1a", 0.4821, 0.9363, 0.1691], ["N", "1a", 0.5148, 0.1959, 0.4905], ["N", "1a", 0.523, 0.5135, 0.7274], ["N", "1a", 0.7228, 0.9309, 0.9422], ["N", "1a", 0.7367, 0.5029, 0.4732], ["N", "1a", 0.773, 0.4391, 0.959], ["N", "1a", 0.7863, 0.0122, 0.4854], ["N", "1a", 0.9814, 0.425, 0.7029]], "relaxed_in": "r²SCAN", "starting_structure": "a calculated one from the Materials Project"}, "ground_state": {"method": "r²SCAN", "program": "dft", "energy_above_hull_meV_per_atom": 6, "magnetic_order": "none"}, "notes_on_the_results": {"notes": ["Every transition is moved up by 0.70 eV, which makes the least direct gap 2.77 eV, as in HSE06. That is also its band gap, to within 0.02 eV.", "The transition across r²SCAN's least direct gap, at Γ, is weak: its Kane energy 2|p|²/m is 0.04 eV, as a mean over polarisations. The first transition at that point whose mean Kane energy is 1 eV or more lies 1.32 eV higher.", "Direct absorption that is under 1 per μm, but can still matter in a thick piece, begins at the least direct gap of 2.77 eV.", "Some polarisation reaches 1 per μm at 3.26 eV, and at 3.48 eV all of them do, a spread of 0.22 eV. The first polarisation lies at 30° from c and the last at 33° from a, 82° apart.", "Up to 10 eV, the mean ε₂, smoothed by 0.1 eV, has peaks of 8.0 at 4.8 eV and 7.8 at 6.7 eV.", "Sunlight (AM1.5G) offers 3.5 mA/cm² above the band gap of 2.75 eV, of which a film 500 nm thick on a mirror, with no reflection at its front, absorbs 1.1. With only the radiative loss of a perfect absorber with that gap, a film's efficiency would be 2.6%.", "The remaining notes are on the crystal's structure and ground state.", "The crystal lies 6 meV per atom above another structure of this formula, one from the Materials Project in space group P1 too but with its atoms arranged differently."]}, "run_times": {"this_property": ["HSE06 single point with band energies (40 atoms, 3×3×3 k-mesh, bands at 8 k-points): 77 s on 32 vCPUs (Intel Xeon).", "r²SCAN single point with independent-particle optics (40 atoms, 48 k-points, 354 bands, k·p interpolation between the k-points): 2.8 min on 16 vCPUs (Intel Xeon).", "r²SCAN single point with independent-particle optics (40 atoms, 48 k-points, 1 k-point for the optics, 136 empty bands): 2.6 min on 16 vCPUs (Intel Xeon).", "Together these used 2.1 vCPU-hours."]}}